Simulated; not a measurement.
{"material": "amorphous In₆₄Zn₂₃W₁₃ oxide", "nominal_atomic_percent": {"In": 24.81, "O": 61.24, "W": 5.04, "Zn": 8.91}, "how_its_cells_were_made": "The learned potential PET-MAD-S 1.6 cooled 6 melts of about 100 atoms (starting temperature 2900 to 3600 K) at 65 to 78 K/ps, with its pressure corrected to DFT's, to 45% of their starting temperature, and then to 300 K in a few ps. VASP, in r²SCAN+rVV10 without spin, then relaxed each glass's atoms and volume at 0 K. Springs kept the hot anions from pairing. So fast a quench leaves more disorder than a real glass has, and the composition may really crystallise or unmix.", "cell": "Number 3 of 6. One cell's values scatter about the glass's.", "atoms_in_the_cell": {"In": 24, "O": 60, "W": 5, "Zn": 9}, "structure": {"method": "A learned potential's quench, last relaxed in r²SCAN+rVV10 by our DFT code.", "cubic_cell_side_angstrom": 10.786, "positions_angstrom": {"In": [[4.02, 1.25, 7.99], [8.21, 4.99, 8.48], [10.62, 9.23, 0.45], [0.91, 6.79, 6.9], [0.29, 3.19, 2.49], [0.85, 7.48, 3.66], [7.74, 8.45, 9.17], [3.53, 1.38, 0.68], [4.08, 7.28, 4.51], [3.3, 2.45, 4.4], [2.72, 4.75, 1.32], [6.47, 2.55, 9.56], [1.71, 9.86, 8.75], [0.44, 4.25, 8.85], [0.67, 1.74, 10.37], [5.38, 10.35, 2.77], [0.76, 0.12, 3.04], [6.04, 9.9, 5.89], [3.19, 8.26, 1.51], [2.49, 9.83, 5.53], [6.52, 2.82, 6.28], [0.43, 1.61, 6.28], [8.41, 1.51, 4.02], [5.65, 3.16, 2.55]], "O": [[10.32, 9.17, 4.65], [9.23, 7.81, 10.5], [0.15, 3.54, 5.68], [4.37, 1.42, 2.72], [8.49, 5.75, 1.37], [6.18, 5.23, 2.69], [7.22, 6.71, 8.24], [5.29, 3.08, 4.63], [6.99, 10.16, 1.37], [10.42, 1.67, 3.77], [8.31, 3.08, 5.29], [3.0, 2.78, 6.63], [5.77, 9.08, 8.99], [9.32, 0.57, 6.0], [10.25, 8.18, 7.33], [0.53, 6.32, 9.85], [5.03, 1.17, 9.94], [4.21, 10.01, 1.02], [2.76, 6.65, 2.89], [3.52, 10.11, 7.35], [1.83, 8.78, 10.71], [7.85, 1.08, 10.04], [1.99, 5.06, 7.58], [2.39, 7.87, 8.14], [7.54, 2.4, 2.2], [5.81, 0.92, 6.8], [1.94, 0.92, 4.79], [4.42, 5.74, 8.43], [2.22, 3.69, 3.12], [3.63, 6.39, 0.29], [10.69, 2.22, 8.33], [8.59, 9.99, 8.0], [2.48, 0.93, 9.47], [5.32, 7.83, 6.19], [6.81, 4.41, 10.34], [9.6, 4.46, 3.49], [1.77, 3.62, 10.35], [7.9, 8.75, 5.84], [7.74, 3.05, 7.96], [9.87, 2.47, 0.89], [4.1, 5.34, 5.7], [0.76, 10.35, 6.86], [7.97, 5.47, 5.75], [10.69, 10.64, 9.75], [2.17, 7.76, 5.41], [7.97, 7.64, 3.1], [7.11, 10.67, 4.08], [0.5, 5.13, 1.46], [6.46, 7.18, 0.35], [5.02, 3.32, 7.91], [4.39, 9.65, 4.52], [10.05, 5.25, 7.4], [9.73, 10.39, 1.96], [5.3, 7.79, 2.73], [10.7, 6.23, 5.04], [10.67, 7.54, 1.78], [9.5, 4.7, 10.14], [1.57, 1.31, 1.48], [4.35, 3.46, 0.93], [1.92, 9.24, 3.04]], "W": [[6.77, 6.79, 2.08], [9.58, 4.68, 5.25], [10.11, 6.19, 0.51], [9.54, 9.5, 6.31], [3.71, 4.56, 7.23]], "Zn": [[5.81, 10.2, 10.54], [2.33, 6.99, 9.81], [8.34, 3.78, 0.85], [7.06, 6.99, 6.33], [5.35, 5.7, 10.21], [8.27, 9.48, 2.85], [8.42, 0.91, 1.04], [9.14, 0.96, 8.64], [4.36, 8.25, 7.92]]}}, "density": {"method": "The volume that VASP's r²SCAN+rVV10 gave after the learned potential's quench.", "known_error": "It was 4% from the measured density (root mean square) in 45 oxide glasses and dense films.", "g_per_cm3": 6.91}, "thermal_conductivity": {"method": "Calculated by the harmonic theory of Allen and Feldman, in r²SCAN+rVV10 without spin, by our plane-wave PAW DFT code. That relaxed the cell's atoms again at its volume, to 0.003 eV/Å, and found its force constants by perturbation theory, at 500 eV and Γ. They were interpolated to 4×4×4 wavevectors, with the long-ranged forces of the Born charges. A mode's diffusivity sums its couplings to the others by the heat flux, and we gave that sum's delta function a Gaussian's standard deviation of 1 meV, which is four spacings of the lower half of the modes. The modes have Bose–Einstein statistics, and the structure is frozen at every temperature. Anharmonicity, the long free paths of sound waves, any electrons' heat and a film's interfaces are left out.", "known_error": "It usually reads low, and it failed its check on films. For about 55 bulk oxide glasses at room temperature, it gave a median 0.8 of the measured value, and 0.65 to 1.1 for eight in ten. About a quarter of those were measured as diffusivities, which we multiplied by our own heat capacities. For 19 oxide and nitride films the median was 0.8 too, but that range was 0.5 to 1.6, and it predicted the changes between one laboratory's films no better than assuming none. In–Zn and In–Ga–Zn oxides read 0.45 to 0.75, and no oxide of Hf or Zr could be checked. Other temperatures are nearly unchecked, and the cold values can be much lower still, as Si₃N₄'s was at 100 K.", "at_300_k_w_per_m_k": 0.761, "along_x_y_and_z_at_300_k_w_per_m_k": [0.789, 0.762, 0.733], "by_temperature_w_per_m_k": {"100 K": 0.429, "150 K": 0.562, "200 K": 0.655, "250 K": 0.718, "300 K": 0.761, "400 K": 0.814, "500 K": 0.843, "600 K": 0.859}}, "dielectric_response": {"method": "Perturbation theory in r²SCAN+rVV10 by our DFT code, on a shifted 2×2×2 mesh, with the ions' part from the harmonic modes at Γ. One soft mode can dominate that part in a cell.", "known_error": "These weren't themselves checked against measurements. In 356 oxide cells both constants were a median 2% above those of a method in VASP, whose static constant erred by about 25% against measured oxides. That one was 1.6 to 1.8 times too high for five of nine films with much La or Zr, and only 0.4 to 0.6 of the four highest measured constants, those of Nb₂O₅, SrTa₂O₆, LaLuO₃ and a bismuth borate.", "electronic_dielectric_constant": 4.57, "static_dielectric_constant": 20.1, "mean_born_charges_e": {"In": 3.36, "O": -2.2, "W": 6.23, "Zn": 2.25}}, "run_times": ["r²SCAN+rVV10 relaxation, perturbation theory with a field and Allen–Feldman sums in our DFT code (98 atoms): 522 s on 16 vCPUs (AMD EPYC)."]}